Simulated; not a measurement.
{"material": "amorphous SiO₂/largely crystalline HfO₂ with an oxide layer of 75% Ac and 25% Eu", "family": "dipole layers between amorphous silica and largely crystalline hafnia", "design": {"dopant": "Eu", "codopant": "Ac", "share": 75}, "added_cations_1e14_per_cm2": {"Ac": 5.44, "Eu": 1.81}, "method": "Learned potentials made this structure. NEP89 quenched the two films, and PET-MAD relaxed them, and then, with every mass set to 25 u, melted the middle of the stack at 5000 K, held it at 3200 K for 4.5 ps, cooled it to 1400 K in 9 ps and then to 100 K, and relaxed it. r²SCAN in VASP at 420 eV (PAW, Γ point, dipole correction) then relaxed it for up to 12 steps, towards 0.12 eV/Å. Atoms tagged 0 stayed where the potentials put them, and those tagged 2 moved as one body. A threshold shift is the vacuum step of a blank, which is the same stack with a layer of HfO₂, less this stack's. The learned potential is poor for open 4f shells, so it melted Y in place of Eu, and only the DFT relaxation tells the two apart. There Eu is trivalent, with its 4f electrons held in the core, so their levels are left out of the gap. Our DFT code has no PAW file of Eu, Gd or Yb with 4f in the core, so VASP calculated these cells. The undoped ones are our DFT code's.", "check_against_measurements": "This method missed its check: for six elements, differences between mean shifts were 0.32 V off, where 0.25 was allowed and predicting no change gives 0.44. That supports a large change's direction, and not its size. The other quantities are unchecked. No measured shift was compared for Ac. No measured shift was compared for Eu.", "limits": "There is no silicon channel, gate metal or fixed charge, and the layer was put at the interface by hand. The potentials have no explicit long-range electrostatics. PET-MAD's energies favour large dipoles more than r²SCAN's do, so it probably exaggerates differences between layers. The slab's free faces can set its gap. The melt's height is fixed by an assumed volume for each oxide, which the added thickness mostly repeats.", "note": "This is one small glass. Its step scatters from glass to glass by 0.6 to 1.2 V, depending on the layer, so only the mean of many is a prediction. A state's shares are of its weight inside VASP's PAW spheres, and another division would give other shares.", "zero_of_the_shifts": "The blank only adds HfO₂ to HfO₂, which should shift nothing, yet its vacuum step lies 0.26 ± 0.05 V from that of the stack with no layer, for an unknown cause. So the zero of these shifts is unsure by about that much, and those from the blank were mostly more negative than the measured ones.", "threshold_shift_of_all_cells_V": {"mean": -0.591, "standard_error": 0.068, "cells": 127, "mean_from_the_stack_with_no_layer": -0.326}, "r2SCAN": {"vacuum_step_hafnia_less_silica_eV": -0.553, "slab_gap_eV": 3.776, "highest_filled_state_shares": {"Si": 0.0, "O": 0.93, "Hf": 0.01, "Eu": 0.01, "Ac": 0.06}, "lowest_empty_state_shares": {"Si": 0.06, "O": 0.22, "Hf": 0.63, "Eu": 0.01, "Ac": 0.08}, "threshold_shift_V": -0.687, "largest_force_left_eV_per_angstrom": 0.111, "dopants": {"Ac": {"effective_coordination_number": 5.43, "oxygen_bond_angstrom": 2.527, "share_of_its_oxygens_on_Si": 0.58, "share_of_its_oxygens_on_Hf": 0.46}, "Eu": {"effective_coordination_number": 6.98, "oxygen_bond_angstrom": 2.368, "share_of_its_oxygens_on_Si": 0.2, "share_of_its_oxygens_on_Hf": 0.8}}, "Si_O_Si_bridges": 41, "oxygens_on_one_Si": 14, "O_O_bonds": 0}, "structure_from_the_learned_potentials": {"cell_angstrom": [10.5, 10.5, 30.0], "elements": "Si Si O O O O Si Si O Si Si Si O O Si O O O O O Si Si Si O Si Si O O Si Si O Si O O O O O Si Si O O O O O O O O O O O Si O Si O O O Si O O O Si O O O O O O O O Si Si O O O O O Hf Hf Hf O O O Hf O O O O O Hf O Hf O Hf O O O O Hf O O Hf O Hf Hf Hf O O Hf Hf O Hf O O O O O Hf O O O O O Hf Hf Hf O Hf O Hf O O O O O O Hf O O O O O Hf O Hf O Eu O O Ac O Ac O Ac Ac O O O O O Ac Ac O O Eu", "tags": "11101110100010000010101010011111000100001110011001001010010111100110010111211111121212222121212112221222111211222212111221212112221111222222112111111111111111111111", "positions_angstrom": [[0.924, 10.25, 11.92], [7.875, 1.295, 9.351], [2.338, 5.838, 9.851], [2.651, 1.291, 7.394], [3.738, 4.679, 14.304], [7.081, 7.884, 12.846], [3.686, 9.49, 12.442], [8.625, 1.405, 6.284], [7.848, 10.456, 12.527], [2.862, 2.906, 7.324], [1.826, 6.92, 8.677], [10.411, 3.842, 6.234], [3.946, 8.269, 13.454], [6.499, 3.457, 7.558], [7.624, 4.631, 7.602], [4.256, 3.054, 6.403], [7.015, 5.874, 6.778], [8.949, 10.359, 5.862], [4.75, 0.107, 12.195], [7.37, 8.236, 5.736], [8.911, 1.138, 12.134], [3.783, 0.12, 7.431], [3.462, 4.58, 10.044], [3.461, 9.398, 6.4], [7.367, 9.31, 13.618], [7.291, 8.768, 8.942], [8.755, 1.414, 7.927], [9.203, 5.875, 20.577], [9.005, 9.813, 16.079], [7.706, 6.893, 11.643], [3.261, 0.414, 18.253], [3.418, 8.034, 14.985], [2.096, 7.242, 5.531], [6.136, 8.044, 8.052], [7.091, 1.838, 5.798], [1.659, 4.096, 19.151], [9.135, 4.276, 7.147], [0.604, 6.722, 6.018], [6.324, 7.329, 6.588], [3.176, 3.6, 8.783], [2.16, 7.05, 14.947], [0.17, 8.875, 11.952], [8.31, 2.454, 12.807], [7.843, 4.937, 9.165], [9.776, 2.42, 5.652], [7.528, 7.836, 10.289], [1.49, 8.375, 9.275], [1.421, 3.504, 6.817], [3.222, 7.095, 7.854], [9.149, 6.388, 12.148], [3.409, 7.758, 6.376], [8.639, 8.682, 7.983], [6.69, 4.362, 10.183], [4.869, 7.239, 5.867], [3.248, 8.682, 11.09], [10.0, 7.893, 5.753], [8.78, 8.806, 6.334], [1.617, 0.152, 10.488], [7.026, 10.352, 9.19], [6.951, 5.359, 11.502], [2.874, 3.829, 13.222], [6.969, 2.644, 10.051], [3.202, 4.116, 11.595], [5.224, 0.85, 7.207], [3.758, 9.966, 8.892], [10.482, 0.915, 12.622], [5.104, 4.711, 9.919], [0.204, 5.249, 5.398], [0.657, 6.54, 7.635], [2.552, 9.466, 9.854], [5.748, 2.313, 6.686], [8.993, 1.12, 10.515], [3.897, 5.832, 20.264], [6.32, 2.474, 20.965], [8.035, 2.488, 24.597], [0.76, 1.359, 18.55], [9.765, 7.019, 16.719], [5.188, 4.2, 20.4], [5.065, 7.648, 20.4], [8.826, 0.821, 19.059], [9.001, 7.725, 18.737], [2.786, 5.993, 24.591], [10.213, 7.613, 20.438], [10.477, 2.491, 24.54], [6.141, 0.3, 18.8], [8.037, 5.987, 24.592], [2.779, 9.492, 24.594], [10.431, 7.744, 22.583], [9.182, 7.74, 24.17], [3.706, 7.869, 18.715], [6.595, 9.488, 23.07], [0.704, 2.426, 20.978], [9.183, 0.737, 24.172], [4.716, 7.467, 15.785], [7.708, 4.235, 22.78], [6.361, 5.972, 20.904], [6.364, 7.841, 18.874], [3.929, 0.74, 24.17], [5.181, 0.738, 22.585], [7.71, 0.736, 22.784], [2.542, 2.388, 18.466], [5.182, 7.738, 22.583], [3.929, 7.741, 24.167], [3.932, 4.24, 24.171], [10.274, 0.665, 20.501], [6.47, 9.482, 20.945], [10.206, 6.175, 14.939], [1.346, 5.993, 23.064], [7.741, 9.462, 19.25], [7.781, 9.507, 17.091], [6.595, 5.987, 23.069], [7.709, 7.74, 22.782], [5.181, 4.239, 22.587], [10.433, 0.74, 22.584], [3.969, 9.543, 20.642], [10.478, 5.992, 24.537], [2.352, 6.124, 18.892], [6.627, 3.523, 14.912], [9.177, 9.397, 20.717], [2.459, 7.744, 22.776], [2.46, 0.743, 22.778], [1.213, 9.788, 20.823], [6.594, 2.486, 23.07], [9.66, 2.227, 17.69], [1.343, 9.493, 23.064], [1.197, 7.89, 19.072], [5.206, 0.804, 20.443], [10.473, 9.493, 24.539], [1.346, 2.492, 23.067], [2.784, 2.492, 24.596], [4.0, 2.5, 19.89], [8.631, 9.12, 14.631], [1.19, 6.027, 20.862], [5.977, 4.479, 18.611], [5.22, 9.488, 24.537], [9.182, 4.237, 24.167], [5.226, 2.488, 24.544], [5.228, 5.992, 24.543], [8.031, 9.489, 24.602], [2.46, 4.242, 22.78], [9.372, 0.893, 16.054], [0.053, 4.312, 20.44], [10.432, 4.238, 22.582], [2.538, 9.406, 19.306], [9.236, 3.706, 18.972], [7.706, 5.815, 18.989], [3.102, 9.537, 15.604], [8.023, 5.943, 16.707], [5.381, 5.159, 16.217], [0.639, 5.934, 17.541], [5.787, 1.825, 13.38], [10.334, 8.973, 16.466], [1.671, 0.971, 15.089], [0.856, 6.81, 12.796], [2.217, 10.166, 12.97], [1.32, 4.286, 13.525], [3.263, 5.315, 17.32], [6.227, 10.074, 14.505], [10.322, 3.337, 16.139], [8.798, 4.266, 14.406], [5.304, 9.508, 16.912], [3.168, 2.259, 13.559], [2.602, 2.661, 16.534], [1.682, 4.883, 15.829]]}, "structure_after_r2SCAN": {"cell_angstrom": [10.5, 10.5, 30.0], "elements": "Si Si O O O O Si Si O Si Si Si O O Si O O O O O Si Si Si O Si Si O O Si Si O Si O O O O O Si Si O O O O O O O O O O O Si O Si O O O Si O O O Si O O O O O O O O Si Si O O O O O Hf Hf Hf O O O Hf O O O O O Hf O Hf O Hf O O O O Hf O O Hf O Hf Hf Hf O O Hf Hf O Hf O O O O O Hf O O O O O Hf Hf Hf O Hf O Hf O O O O O O Hf O O O O O Hf O Hf O Eu O O Ac O Ac O Ac Ac O O O O O Ac Ac O O Eu", "tags": "11101110100010000010101010011111000100001110011001001010010111100110010111211111121212222121212112221222111211222212111221212112221111222222112111111111111111111111", "positions_angstrom": [[0.97, 10.194, 11.907], [7.895, 1.285, 9.356], [2.359, 5.837, 9.838], [2.651, 1.291, 7.394], [3.94, 4.52, 14.152], [7.204, 7.835, 12.807], [3.748, 9.405, 12.372], [8.625, 1.405, 6.284], [7.932, 10.41, 12.398], [2.862, 2.906, 7.324], [1.826, 6.92, 8.677], [10.411, 3.842, 6.234], [4.042, 8.147, 13.321], [6.499, 3.457, 7.558], [7.624, 4.631, 7.602], [4.256, 3.054, 6.403], [7.015, 5.874, 6.778], [8.949, 10.359, 5.862], [4.813, 0.018, 12.114], [7.37, 8.236, 5.736], [8.994, 1.106, 12.061], [3.783, 0.12, 7.431], [3.503, 4.583, 10.017], [3.461, 9.398, 6.4], [7.512, 9.278, 13.516], [7.291, 8.768, 8.942], [8.755, 1.414, 7.927], [9.572, 5.86, 20.444], [9.259, 9.774, 15.902], [7.807, 6.85, 11.602], [3.562, 0.407, 18.172], [3.644, 7.936, 14.896], [2.096, 7.242, 5.531], [6.136, 8.044, 8.052], [7.091, 1.838, 5.798], [2.009, 4.105, 19.014], [9.135, 4.276, 7.147], [0.604, 6.722, 6.018], [6.324, 7.329, 6.588], [3.176, 3.6, 8.783], [2.381, 6.958, 14.898], [0.19, 8.834, 11.855], [8.373, 2.432, 12.68], [7.843, 4.937, 9.165], [9.776, 2.42, 5.652], [7.569, 7.806, 10.255], [1.482, 8.396, 9.208], [1.421, 3.504, 6.817], [3.222, 7.095, 7.854], [9.253, 6.307, 12.054], [3.409, 7.758, 6.376], [8.639, 8.682, 7.983], [6.716, 4.352, 10.192], [4.869, 7.239, 5.867], [3.253, 8.608, 11.023], [10.0, 7.893, 5.753], [8.78, 8.806, 6.334], [1.664, 0.15, 10.488], [7.026, 10.352, 9.19], [6.985, 5.339, 11.498], [2.967, 3.709, 13.132], [6.991, 2.631, 10.036], [3.267, 4.036, 11.516], [5.224, 0.85, 7.207], [3.758, 9.966, 8.892], [10.544, 0.876, 12.587], [5.142, 4.711, 9.87], [0.204, 5.249, 5.398], [0.657, 6.54, 7.635], [2.552, 9.452, 9.836], [5.748, 2.313, 6.686], [9.075, 1.107, 10.439], [4.22, 5.817, 20.114], [6.642, 2.462, 20.794], [8.395, 2.481, 24.402], [1.003, 1.355, 18.352], [10.031, 6.996, 16.581], [5.463, 4.167, 20.237], [5.4, 7.614, 20.232], [9.106, 0.793, 18.945], [9.326, 7.715, 18.593], [3.145, 5.985, 24.396], [10.548, 7.596, 20.257], [10.836, 2.484, 24.345], [6.466, 0.286, 18.643], [8.397, 5.979, 24.397], [3.138, 9.484, 24.4], [10.79, 7.736, 22.388], [9.541, 7.732, 23.975], [4.036, 7.852, 18.603], [6.954, 9.48, 22.875], [1.083, 2.404, 20.786], [9.542, 0.73, 23.977], [4.992, 7.401, 15.627], [8.067, 4.227, 22.586], [6.676, 5.946, 20.747], [6.686, 7.834, 18.735], [4.288, 0.732, 23.975], [5.54, 0.731, 22.39], [8.07, 0.728, 22.589], [2.799, 2.357, 18.38], [5.541, 7.73, 22.388], [4.288, 7.733, 23.972], [4.291, 4.233, 23.977], [10.603, 0.646, 20.324], [6.834, 9.489, 20.784], [10.445, 6.138, 14.843], [1.705, 5.985, 22.869], [8.066, 9.435, 19.099], [8.086, 9.443, 16.957], [6.955, 5.979, 22.874], [8.068, 7.732, 22.587], [5.54, 4.231, 22.392], [10.792, 0.732, 22.389], [4.332, 9.52, 20.519], [10.837, 5.984, 24.342], [2.674, 6.135, 18.746], [6.874, 3.338, 14.907], [9.542, 9.376, 20.54], [2.818, 7.736, 22.581], [2.82, 0.735, 22.584], [1.565, 9.802, 20.671], [6.954, 2.478, 22.875], [9.85, 2.182, 17.554], [1.702, 9.485, 22.87], [1.532, 7.913, 18.925], [5.531, 0.8, 20.261], [10.832, 9.485, 24.345], [1.705, 2.484, 22.872], [3.143, 2.484, 24.401], [4.3, 2.478, 19.774], [8.832, 9.118, 14.462], [1.533, 6.025, 20.696], [6.252, 4.401, 18.47], [5.579, 9.48, 24.343], [9.542, 4.229, 23.973], [5.585, 2.48, 24.349], [5.587, 5.984, 24.348], [8.39, 9.481, 24.408], [2.819, 4.234, 22.586], [9.627, 0.851, 15.915], [0.404, 4.299, 20.261], [10.791, 4.23, 22.387], [2.897, 9.382, 19.199], [9.552, 3.665, 18.868], [8.044, 5.721, 18.832], [3.344, 9.44, 15.521], [8.311, 5.914, 16.551], [5.635, 5.06, 16.059], [0.871, 5.932, 17.493], [5.883, 1.788, 13.313], [10.613, 8.946, 16.234], [1.828, 0.855, 15.114], [1.038, 6.798, 12.721], [2.263, 10.024, 12.947], [1.439, 4.22, 13.436], [3.546, 5.331, 17.201], [6.391, 10.022, 14.428], [10.565, 3.271, 16.053], [9.026, 4.219, 14.27], [5.574, 9.458, 16.776], [3.214, 2.134, 13.451], [2.901, 2.62, 16.478], [1.901, 4.801, 15.744]]}, "run_times": ["melt and quench of 2 cells with the learned potential PET-MAD, 64 runs (164 atoms): 3,180 to 7,196 s each on 4 vCPUs (AMD EPYC).", "r²SCAN relaxation in VASP, 128 runs (164 atoms): 1,221 to 12,076 s each on 16 vCPUs (AMD EPYC, Intel Xeon).", "HSE06 single point in VASP, 4 runs (164 atoms): 1,514 to 2,201 s each on 16 vCPUs (AMD EPYC)."]}